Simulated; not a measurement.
{"formula": "AgInO2", "space_group": "R-3m", "property": "phonon spectrum", "method": {"name": "harmonic phonons by finite displacements in r²SCAN", "program": "The DFT code for the forces and phonopy 4.13 for the interpolation, with our own scripts for the force constants and sums", "known_error": "In our tests of r²SCAN on insulators without moments, the highest optical frequency at Γ, without any longitudinal shift, was typically 1.3% from the measured one (91 crystals) and the entropy at 298 K 1.2% (62), with nine in ten within about 6 and 4%, but one soft polar mode was 30% too low."}, "notes": ["The force constants are from frozen waves at 8 distinct wavevectors, on a superlattice that is at least 13 Å across.", "The LO–TO splitting is from Born charges and ε∞ found by perturbation theory with r²SCAN.", "The optical frequencies at Γ are without the shift of the longitudinal modes.", "The sums over the modes are given whether or not the crystal survives to each temperature, and leave out anharmonicity and thermal expansion.", "An instability between the calculated wavevectors could be missed, as could a weak one to a uniform strain.", "The Debye temperature is that of a Debye spectrum with the same mean frequency, and can lie far from the usual one, which rests on the sound waves.", "The dispersion's lines are in the reciprocal axes of the conventional cell, and run from Γ up to the wave that doubles the primitive cell. A point with * is interpolated, which is least sure for the lowest branches, and can make a real mode imaginary. At ζ = 0 the longitudinal modes have their shift for that direction.", "Wavevectors q are in the reciprocal axes of the conventional cell.", "The remaining notes are on the crystal's structure and ground state.", "r²SCAN puts Cu's and Ag's filled d levels too high, so such a compound's gap is typically 0.8 to 1.5 eV too narrow, and can close."], "values": {"has_imaginary_modes": false, "highest_frequency_cm-1": 648, "optical_frequencies_at_gamma_cm-1": [81, 81, 239, 341, 341, 364, 364, 523, 612], "highest_longitudinal_frequency_at_gamma_cm-1": 641, "frequencies_at_zone_boundary_cm-1": {"q = (0, 0, 3/2)": [26, 26, 61, 61, 158, 172, 351, 351, 357, 357, 606, 648], "q = (0, 1/2, 1)": [53, 64, 104, 134, 151, 271, 320, 421, 435, 436, 527, 576], "q = (1/2, 0, 1/2)": [61, 66, 111, 130, 154, 259, 341, 411, 419, 461, 542, 554]}, "dispersion_cm-1": {"(ζ, 0, 0)": {"ζ = 0": [0, 0, 0, 81, 81, 239, 341, 341, 364, 479, 523, 612], "ζ = 3/8*": [60, 64, 82, 124, 175, 239, 334, 409, 417, 465, 543, 558], "ζ = 3/4": [60, 60, 97, 109, 167, 199, 339, 391, 391, 449, 528, 608], "ζ = 9/8*": [48, 56, 75, 91, 119, 202, 332, 368, 379, 407, 566, 630], "ζ = 3/2": [53, 64, 104, 134, 151, 271, 320, 421, 435, 436, 527, 576]}, "(ζ, ζ, 0)": {"ζ = 0": [0, 0, 0, 81, 81, 239, 341, 341, 364, 479, 523, 612], "ζ = 1/6*": [54, 62, 64, 125, 191, 199, 364, 364, 412, 480, 530, 574], "ζ = 1/4": [59, 65, 91, 151, 188, 230, 381, 386, 416, 476, 545, 546], "ζ = 1/3*": [57, 64, 109, 139, 217, 226, 389, 395, 411, 479, 526, 560], "ζ = 1/2": [53, 64, 104, 134, 151, 271, 320, 421, 435, 436, 527, 576]}, "(0, 0, ζ)": {"ζ = 0": [0, 0, 0, 81, 81, 241, 341, 341, 364, 364, 612, 641], "ζ = 3/8*": [8, 8, 44, 78, 78, 236, 342, 342, 364, 364, 611, 642], "ζ = 3/4*": [16, 16, 72, 72, 87, 221, 345, 345, 362, 362, 609, 644], "ζ = 9/8*": [22, 22, 65, 65, 128, 197, 349, 349, 359, 359, 607, 647], "ζ = 3/2": [26, 26, 61, 61, 158, 172, 351, 351, 357, 357, 606, 648]}}, "density_of_states": {"bin_width_cm-1": 40, "percent_of_modes": [1, 18, 9, 9, 5, 5, 3, 0, 7, 8, 10, 7, 1, 8, 6, 2, 0]}, "mean_frequency_cm-1": 288, "mean_frequency_by_element_cm-1": {"Ag": 105, "In": 174, "O": 435}, "debye_temperature_of_the_mean_frequency_K": 552, "widest_gap_cm-1": 49, "branch_groups": [{"branches": 6, "range_cm-1": [0, 271], "kinetic_energy_percent": {"Ag": 48, "In": 46}}, {"branches": 4, "range_cm-1": [320, 481], "kinetic_energy_percent": {"O": 94}}, {"branches": 2, "range_cm-1": [512, 648], "kinetic_energy_percent": {"O": 95}}], "zero_point_energy_meV_per_atom": 53.5, "vibrational_free_energy_meV_per_atom": {"50 K": 53, "100 K": 50, "200 K": 35, "298 K": 12, "600 K": -97, "1000 K": -298}, "vibrational_entropy_J_per_K_mol_atoms": {"50 K": 3.6, "100 K": 9.2, "200 K": 18.7, "298 K": 26.3, "600 K": 41.9, "1000 K": 54.2}, "isochoric_heat_capacity_J_per_K_mol_atoms": {"50 K": 5.9, "100 K": 10.5, "200 K": 17.2, "298 K": 20.5, "600 K": 23.6, "1000 K": 24.5}, "isochoric_specific_heat_at_298_K_J_per_g_K": 0.322, "mean_on_site_force_constant_N_per_m": {"Ag": 126, "In": 267, "O": 190}, "rms_displacement_along_one_axis_at_298_K_Å": {"Ag": 0.12, "In": 0.076, "O": 0.083}, "rms_displacement_along_one_axis_at_0_K_Å": {"Ag": 0.046, "In": 0.034, "O": 0.053}, "rms_displacement_by_axis_at_298_K_Å": {"Ag": {"c": 0.075, "perpendicular to c": 0.137}, "In": {"c": 0.087, "perpendicular to c": 0.069}, "O": {"c": 0.079, "perpendicular to c": 0.085}}}, "measured": ["Measured: highest zone-centre phonon 614 cm⁻¹ (3-layer polytype, powder, Raman)."], "structure": {"cell": {"a": 3.284, "c": 18.951}, "sites": [["Ag", "3a", 0, 0, 0], ["In", "3b", 0, 0, 0.5], ["O", "6c", 0, 0, 0.11]], "relaxed_in": "r²SCAN", "starting_structure": "a measured one from the Crystallography Open Database"}, "ground_state": {"method": "r²SCAN", "program": "dft", "energy_above_hull_meV_per_atom": 0, "magnetic_order": "none"}, "notes_on_the_results": {"notes": ["The zone's boundary is listed only where a wave doubles the cell. The softest mode there has 79% of its kinetic energy on In and 21% on O, and moves the atoms mostly perpendicular to c."]}, "run_times": {"this_property": ["r²SCAN single point (4 atoms, 1,600 k-points): 9 s on 4 vCPUs (AMD EPYC).", "r²SCAN single point, 33 runs: from 10 s (4 atoms, 1,600 k-points) to 44 s (16 atoms, 400 k-points) on 16 vCPUs (AMD EPYC), summing to 14 min.", "r²SCAN DFPT permittivity and Born charges with their ground state (4 atoms, 256 k-points, further k-points of its own for the field's response): 15 s on 4 vCPUs (AMD EPYC).", "phonopy, phonon spectrum and thermal properties from given force constants (4 atoms): 2 s on 4 vCPUs (AMD EPYC).", "phonopy, phonon density of states from given force constants (4 atoms): 1 s on 4 vCPUs (AMD EPYC).", "phonopy, phonon dispersion from given force constants (4 atoms): 1 s on 4 vCPUs (AMD EPYC).", "Together these used 3.9 vCPU-hours."]}}